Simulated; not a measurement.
{"formula": "LaAgAl2", "space_group": "R-3m", "property": "optical response and colour of a metal", "method": {"name": "r²SCAN", "program": "dft", "known_error": "In our tests on 21 metals, its reflectance near 633 nm missed the measured one by 4 percentage points in the median, but by 19 to 28 in copper, TiN and AuAl₂, and in an earlier test by 38 in VN."}, "notes": ["The spectrum is that of independent particles, without local fields or spin–orbit coupling. The free electrons' damping isn't calculated, but taken as 0.1 eV. The transitions between bands are smeared by 0.1 eV, and their lifetimes, which would smooth peaks and dips, are left out.", "A reflectance is a flat surface's at normal incidence, and the colour is that of its mirror reflection in daylight. They and ε are means over polarisations. The film is free-standing and has that mean ε, and the sunlight is AM1.5G. The sphere is far smaller than the wavelength, and a value for a range is a mean over photon energy.", "r²SCAN puts the filled d bands of Ag too high, so any transitions from them begin too low, in a true metal by some tenths of an eV. r²SCAN misplaces the f levels of La, so the transitions from or to them are unreliable.", "The lowest plasmon is taken as the first energy at which ε₁ rises through zero with an ε₂ under 2, or under 5 if that zero is sharp. The strongest peak of energy loss can lie far higher. Over 8 eV ε₁ often grazes zero, so the plasmon can be many eV wide, and another zero could have counted. Its energy hasn't been tested against measurement."], "structure": {"cell": {"a": 5.7, "c": 27.177}, "sites": [["La", "3a", 0, 0, 0], ["La", "6c", 0, 0, 0.1426], ["Ag", "3b", 0, 0, 0.5], ["Ag", "6c", 0, 0, 0.3354], ["Al", "18h", 0.1642, 0.8358, 0.2521]], "relaxed_in": "r²SCAN", "starting_structure": "a guess, made by putting other elements into another crystal's structure, and relaxing or resizing it with learned potentials"}, "values": {"unscreened_plasma_energy_of_free_electrons_eV": 3.6, "least_unscreened_plasma_energy_over_polarisations_eV": 3.08, "polarisation_of_plasmon_and_onset": "across c", "lowest_plasmon_eV": 12.39, "interband_onset_eV": null, "reflectance_percent": {"450 nm": 60, "550 nm": 60, "633 nm": 61, "650 nm": 61}, "permittivity_at_633_nm": {"ε1": -4.2, "ε2": 26}, "interband_ε2": {"0.5 eV": 81, "0.75 eV": 44, "1 eV": 32, "1.25 eV": 27, "1.5 eV": 31, "2 eV": 25, "3 eV": 13, "5 eV": 7.6}, "plasmonic_quality_−ε1/ε2_at_633_nm": 0.16, "colour_CIELAB": {"L*": 82, "a*": 2, "b*": 1, "C*": 2}, "sunlight_absorbed_by_an_opaque_piece_percent": 38, "daylight_through_a_10_nm_film_percent": 20, "width_of_hyperbolic_range_eV": 0.0, "absorption_of_a_small_sphere_in_water_um2_per_um3": {"400 to 700 nm": 15, "700 to 1350 nm": 4.6}, "mean_interband_ε2_from_800_to_2500_nm": 38}, "ground_state": {"method": "r²SCAN", "program": "dft", "energy_above_hull_meV_per_atom": 17, "magnetic_order": "none"}, "notes_on_the_results": {"notes": ["The free electrons' plasma energy is 3.60 eV (3.8 across c and 3.1 along c). The plasmon is given for light polarised across c, where the crystal conducts best. That polarisation's ε₁ first rises through zero at 1.30 eV, but with an ε₂ of 26 that is too damped to count as a plasmon. The lowest zero that is sharp, or has little loss, is the plasmon at 12.39 eV.", "For light polarised across c, the ε₂ of the transitions between bands is already over 1 at 0.3 eV, the lowest energy that is looked at, so no onset is given. A clear window, in which it stays under 1 just above the plasmon, is looked for only where the plasmon lies under 5 eV.", "At 633 nm, depending on the polarisation, it reflects 62% across c and 59% along c, a contrast of 3 points.", "The absorption of a small sphere of it in water has no strong, clear peak between 0.5 and 5 eV, but rises to 70 μm² per μm³ by 5 eV. The sphere's plasmon needs ε₁ near −3.5 and a small ε₂.", "From 0.66 eV to 1.30 eV, ε₁ is negative for one polarisation and positive for another. But to count as hyperbolic it has to be larger in size than ε₂ in both, and no such range is 0.05 eV wide. Within that stretch it comes nearest at 0.76 eV, where ε is −26 + 48i across c and 8.9 + 44i along c."]}, "run_times": {"this_property": ["r²SCAN single point with independent-particle optics (12 atoms, 256 k-points, 165 bands, k·p interpolation between the k-points): 97 s on 4 vCPUs (AMD EPYC)."]}}